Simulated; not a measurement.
{"material": "amorphous SiO₂/largely crystalline HfO₂ with an oxide layer of 75% Ag and 25% B", "family": "dipole layers between amorphous silica and largely crystalline hafnia", "design": {"dopant": "B", "codopant": "Ag", "share": 75}, "added_cations_1e14_per_cm2": {"Ag": 5.44, "B": 1.81}, "method": "Learned potentials made this structure. NEP89 quenched the two films, and PET-MAD relaxed them, and then, with every mass set to 25 u, melted the middle of the stack at 5000 K, held it at 3200 K for 4.5 ps, cooled it to 1400 K in 9 ps and then to 100 K, and relaxed it. r²SCAN at 500 eV (PAW, Γ point, dipole correction) then relaxed it for up to 12 steps, towards 0.12 eV/Å. Atoms tagged 0 stayed where the potentials put them, and those tagged 2 moved as one body. The undoped stacks' and crystalline oxides' values were calculated beforehand in the DFT code, with the same PAW files. A threshold shift is the vacuum step of a blank, which is the same stack with a layer of HfO₂, less this stack's.", "check_against_measurements": "This method missed its check: for six elements, differences between mean shifts were 0.32 V off, where 0.25 was allowed and predicting no change gives 0.44. That supports a large change's direction, and not its size. The other quantities are unchecked. No measured shift was compared for Ag. No measured shift was compared for B.", "limits": "There is no silicon channel, gate metal or fixed charge, and the layer was put at the interface by hand. The potentials have no explicit long-range electrostatics. PET-MAD's energies favour large dipoles more than r²SCAN's do, so it probably exaggerates differences between layers. The slab's free faces can set its gap. The melt's height is fixed by an assumed volume for each oxide, which the added thickness mostly repeats.", "note": "This is one small glass. Its step scatters from glass to glass by 0.6 to 1.2 V, depending on the layer, so only the mean of many is a prediction. A state's shares are as the DFT code divides it among the atoms, and another division would give other shares.", "zero_of_the_shifts": "The blank only adds HfO₂ to HfO₂, which should shift nothing, yet its vacuum step lies 0.26 ± 0.05 V from that of the stack with no layer, for an unknown cause. So the zero of these shifts is unsure by about that much, and those from the blank were mostly more negative than the measured ones.", "threshold_shift_of_all_cells_V": {"mean": -0.777, "standard_error": 0.094, "cells": 124, "mean_from_the_stack_with_no_layer": -0.51}, "r2SCAN": {"vacuum_step_hafnia_less_silica_eV": -0.599, "slab_gap_eV": 2.66, "highest_filled_state_shares": {"Si": 0.01, "O": 0.38, "Hf": 0.0, "B": 0.01, "Ag": 0.6}, "lowest_empty_state_shares": {"Si": 0.05, "O": 0.47, "Hf": 0.05, "B": 0.02, "Ag": 0.41}, "threshold_shift_V": -0.642, "largest_force_left_eV_per_angstrom": 0.081, "dopants": {"Ag": {"effective_coordination_number": 3.29, "oxygen_bond_angstrom": 2.32, "share_of_its_oxygens_on_Si": 0.6, "share_of_its_oxygens_on_Hf": 0.55}, "B": {"effective_coordination_number": 2.92, "oxygen_bond_angstrom": 1.369, "share_of_its_oxygens_on_Si": 0.17, "share_of_its_oxygens_on_Hf": 0.67}}, "Si_O_Si_bridges": 44, "oxygens_on_one_Si": 8, "O_O_bonds": 0}, "structure_from_the_learned_potentials": {"cell_angstrom": [10.5, 10.5, 29.0], "elements": "Si Si O O O O Si Si O Si Si Si O O Si O O O O O Si Si Si O Si Si O O Si Si O Si O O O O O Si Si O O O O O O O O O O O Si O Si O O O Si O O O Si O O O O O O O O Si Si O O O O O Hf Hf Hf O O O Hf O O O O O Hf O Hf O Hf O O O O Hf O O Hf O Hf Hf Hf O O Hf Hf O Hf O O O O O Hf O O O O O Hf Hf Hf O Hf O Hf O O O O O O Hf O O O O O Hf O Hf B Ag O O Ag O Ag O B Ag O Ag Ag O", "tags": "11101110100010000010101010011111000100001110011001001010010111100110010111211111121212222121212112221222111211222212111221212112221111222222112111111111111111", "positions_angstrom": [[1.193, 0.296, 12.648], [8.111, 1.123, 9.451], [1.822, 5.69, 9.814], [2.651, 1.291, 7.495], [0.505, 1.763, 12.323], [8.264, 6.174, 12.014], [4.472, 8.014, 12.473], [8.625, 1.405, 6.386], [6.859, 3.045, 14.101], [2.862, 2.906, 7.426], [1.826, 6.92, 8.778], [10.411, 3.842, 6.336], [3.515, 6.708, 12.744], [6.499, 3.457, 7.659], [7.624, 4.631, 7.703], [4.256, 3.054, 6.504], [7.015, 5.874, 6.879], [8.949, 10.359, 5.963], [5.963, 7.437, 12.398], [7.37, 8.236, 5.838], [8.941, 9.841, 13.854], [3.783, 0.12, 7.533], [2.223, 4.151, 10.096], [3.461, 9.398, 6.502], [7.533, 7.571, 11.995], [7.291, 8.768, 9.044], [8.755, 1.414, 8.029], [4.932, 1.85, 12.815], [7.363, 1.644, 14.802], [7.666, 3.868, 10.56], [8.153, 8.767, 12.945], [3.349, 5.112, 12.837], [2.096, 7.242, 5.632], [6.136, 8.044, 8.154], [7.091, 1.838, 5.9], [0.258, 5.52, 15.161], [9.135, 4.276, 7.249], [0.604, 6.722, 6.12], [6.324, 7.329, 6.69], [3.176, 3.6, 8.884], [8.35, 0.857, 13.749], [10.496, 9.871, 13.296], [7.22, 2.363, 9.966], [7.843, 4.937, 9.267], [9.776, 2.42, 5.754], [7.532, 8.132, 10.461], [1.679, 8.324, 9.58], [1.421, 3.504, 6.919], [3.222, 7.095, 7.955], [9.115, 3.547, 11.273], [3.409, 7.758, 6.477], [8.639, 8.682, 8.085], [5.743, 3.254, 12.922], [4.869, 7.239, 5.968], [3.986, 8.558, 11.004], [10.0, 7.893, 5.855], [8.78, 8.806, 6.436], [1.934, 10.257, 11.255], [7.026, 10.352, 9.292], [6.447, 3.989, 11.637], [10.249, 2.398, 11.036], [4.695, 4.423, 13.483], [0.94, 3.146, 10.19], [5.224, 0.85, 7.308], [3.758, 9.966, 8.994], [8.736, 9.431, 15.459], [3.071, 4.257, 11.479], [0.204, 5.249, 5.499], [0.657, 6.54, 7.737], [2.799, 9.318, 10.219], [5.748, 2.313, 6.787], [9.45, 1.096, 10.398], [8.116, 2.007, 16.179], [6.387, 2.549, 19.813], [8.036, 2.463, 23.495], [1.144, 0.977, 17.693], [7.742, 5.838, 18.33], [4.949, 4.23, 19.327], [4.899, 7.884, 19.4], [2.508, 5.844, 15.917], [3.375, 1.822, 16.086], [2.786, 5.968, 23.489], [10.205, 7.816, 19.265], [10.477, 2.466, 23.438], [2.297, 0.564, 13.775], [8.038, 5.962, 23.49], [2.779, 9.467, 23.493], [10.431, 7.719, 21.482], [9.182, 7.715, 23.068], [0.874, 7.451, 17.739], [6.595, 9.463, 21.968], [1.189, 2.506, 19.829], [9.183, 0.712, 23.07], [1.131, 5.917, 19.777], [7.708, 4.21, 21.679], [6.342, 6.039, 19.753], [8.41, 7.605, 17.738], [3.929, 0.714, 23.068], [5.182, 0.713, 21.484], [7.711, 0.711, 21.682], [2.469, 2.504, 17.81], [5.182, 7.712, 21.481], [3.93, 7.716, 23.065], [3.932, 4.215, 23.07], [0.064, 0.708, 19.333], [3.802, 7.556, 17.547], [1.194, 4.161, 17.81], [1.346, 5.968, 21.962], [7.735, 9.515, 17.274], [3.957, 2.2, 19.134], [6.596, 5.962, 21.967], [7.71, 7.714, 21.68], [5.182, 4.213, 21.485], [10.433, 0.714, 21.482], [0.925, 9.403, 19.886], [10.478, 5.967, 23.435], [2.382, 5.97, 18.01], [6.403, 9.333, 19.881], [3.927, 9.62, 19.268], [2.46, 7.718, 21.674], [2.461, 0.717, 21.677], [3.838, 6.045, 19.547], [6.595, 2.46, 21.968], [7.637, 2.589, 18.042], [1.343, 9.468, 21.963], [9.183, 2.233, 19.251], [5.245, 0.588, 19.42], [10.474, 9.468, 23.438], [1.346, 2.466, 21.965], [2.784, 2.467, 23.494], [6.36, 4.262, 17.816], [8.896, 4.282, 17.867], [9.15, 6.008, 19.686], [6.695, 0.665, 17.96], [5.22, 9.463, 23.436], [9.183, 4.212, 23.066], [5.226, 2.463, 23.442], [5.228, 5.967, 23.441], [8.031, 9.463, 23.501], [2.46, 4.216, 21.679], [3.672, 4.294, 17.764], [10.372, 4.187, 19.333], [10.432, 4.212, 21.48], [4.184, 0.387, 14.653], [1.597, 5.474, 15.016], [1.904, 2.721, 14.531], [9.22, 9.79, 18.601], [4.022, 9.47, 16.116], [1.835, 9.441, 17.111], [6.115, 0.668, 15.131], [10.009, 7.51, 15.695], [5.883, 8.446, 17.341], [4.55, 8.508, 16.884], [9.52, 5.694, 13.529], [2.052, 4.847, 13.788], [4.608, 4.102, 15.748], [5.309, 0.606, 11.015], [4.376, 9.262, 13.459]]}, "structure_after_r2SCAN": {"cell_angstrom": [10.5, 10.5, 29.0], "elements": "Si Si O O O O Si Si O Si Si Si O O Si O O O O O Si Si Si O Si Si O O Si Si O Si O O O O O Si Si O O O O O O O O O O O Si O Si O O O Si O O O Si O O O O O O O O Si Si O O O O O Hf Hf Hf O O O Hf O O O O O Hf O Hf O Hf O O O O Hf O O Hf O Hf Hf Hf O O Hf Hf O Hf O O O O O Hf O O O O O Hf Hf Hf O Hf O Hf O O O O O O Hf O O O O O Hf O Hf B Ag O O Ag O Ag O B Ag O Ag Ag O", "tags": "11101110100010000010101010011111000100001110011001001010010111100110010111211111121212222121212112221222111211222212111221212112221111222222112111111111111111", "positions_angstrom": [[1.337, 0.289, 12.592], [8.138, 1.105, 9.458], [1.831, 5.699, 9.818], [2.651, 1.291, 7.495], [0.613, 1.74, 12.264], [8.372, 6.157, 12.034], [4.537, 7.95, 12.347], [8.625, 1.405, 6.386], [7.056, 3.086, 13.782], [2.862, 2.906, 7.426], [1.826, 6.92, 8.778], [10.411, 3.842, 6.336], [3.575, 6.68, 12.744], [6.499, 3.457, 7.659], [7.624, 4.631, 7.703], [4.256, 3.054, 6.504], [7.015, 5.874, 6.879], [8.949, 10.359, 5.963], [6.026, 7.354, 12.338], [7.37, 8.236, 5.838], [9.087, 9.847, 13.674], [3.783, 0.12, 7.533], [2.232, 4.158, 10.09], [3.461, 9.398, 6.502], [7.6, 7.529, 11.966], [7.291, 8.768, 9.044], [8.755, 1.414, 8.029], [5.009, 1.867, 12.664], [7.63, 1.708, 14.486], [7.706, 3.859, 10.523], [8.216, 8.747, 12.882], [3.409, 5.077, 12.795], [2.096, 7.242, 5.632], [6.136, 8.044, 8.154], [7.091, 1.838, 5.9], [0.5, 5.714, 15.148], [9.135, 4.276, 7.249], [0.604, 6.722, 6.12], [6.324, 7.329, 6.69], [3.176, 3.6, 8.884], [8.541, 0.86, 13.413], [10.64, 9.789, 13.115], [7.255, 2.347, 9.956], [7.843, 4.937, 9.267], [9.776, 2.42, 5.754], [7.57, 8.095, 10.433], [1.648, 8.341, 9.538], [1.421, 3.504, 6.919], [3.222, 7.095, 7.955], [9.134, 3.512, 11.263], [3.409, 7.758, 6.477], [8.639, 8.682, 8.085], [5.802, 3.28, 12.753], [4.869, 7.239, 5.968], [3.983, 8.338, 10.851], [10.0, 7.893, 5.855], [8.78, 8.806, 6.436], [2.091, 10.256, 11.218], [7.026, 10.352, 9.292], [6.408, 4.07, 11.466], [10.286, 2.378, 11.024], [4.768, 4.392, 13.4], [0.946, 3.16, 10.164], [5.224, 0.85, 7.308], [3.758, 9.966, 8.994], [9.01, 9.557, 15.299], [3.142, 4.242, 11.422], [0.204, 5.249, 5.499], [0.657, 6.54, 7.737], [2.837, 9.251, 10.18], [5.748, 2.313, 6.787], [9.495, 1.075, 10.374], [8.522, 2.172, 15.736], [7.053, 2.533, 19.449], [8.747, 2.424, 23.11], [1.736, 0.957, 17.293], [8.405, 5.794, 17.971], [5.584, 4.23, 18.982], [5.522, 7.836, 19.029], [2.868, 5.859, 15.624], [3.825, 1.934, 15.722], [3.497, 5.929, 23.104], [10.808, 7.824, 18.941], [11.188, 2.427, 23.053], [2.408, 0.544, 13.75], [8.749, 5.923, 23.105], [3.49, 9.428, 23.108], [11.142, 7.68, 21.096], [9.893, 7.676, 22.683], [1.455, 7.45, 17.433], [7.306, 9.424, 21.583], [1.865, 2.463, 19.447], [9.894, 0.673, 22.685], [1.805, 5.827, 19.42], [8.42, 4.171, 21.294], [7.007, 5.988, 19.392], [9.025, 7.563, 17.426], [4.64, 0.675, 22.683], [5.892, 0.674, 21.098], [8.422, 0.672, 21.297], [3.049, 2.514, 17.496], [5.893, 7.673, 21.096], [4.64, 7.677, 22.68], [4.643, 4.176, 22.685], [0.72, 0.655, 18.963], [4.308, 7.553, 17.22], [1.754, 4.113, 17.414], [2.057, 5.929, 21.577], [8.208, 9.436, 17.202], [4.615, 2.175, 18.757], [7.307, 5.923, 21.582], [8.421, 7.676, 21.295], [5.892, 4.175, 21.1], [11.144, 0.675, 21.097], [1.617, 9.371, 19.509], [11.189, 5.928, 23.05], [2.964, 5.97, 17.679], [7.14, 9.283, 19.391], [4.592, 9.583, 19.004], [3.17, 7.68, 21.289], [3.172, 0.679, 21.292], [4.502, 6.033, 19.216], [7.306, 2.421, 21.583], [8.254, 2.579, 17.673], [2.054, 9.429, 21.578], [9.838, 2.17, 18.846], [5.856, 0.593, 19.055], [11.185, 9.429, 23.053], [2.057, 2.428, 21.58], [3.495, 2.428, 23.109], [6.967, 4.249, 17.449], [9.52, 4.229, 17.511], [9.81, 5.951, 19.33], [7.276, 0.698, 17.582], [5.931, 9.424, 23.051], [9.894, 4.173, 22.681], [5.937, 2.424, 23.057], [5.939, 5.928, 23.056], [8.742, 9.425, 23.116], [3.171, 4.178, 21.294], [4.234, 4.293, 17.48], [10.995, 4.134, 18.962], [11.143, 4.174, 21.095], [4.461, 0.471, 14.393], [1.804, 5.502, 14.892], [1.828, 2.654, 14.58], [9.838, 9.734, 18.376], [4.5, 9.511, 15.852], [2.248, 9.401, 16.572], [6.379, 0.775, 14.848], [10.665, 7.893, 15.369], [6.386, 8.406, 16.987], [5.039, 8.518, 16.567], [9.677, 5.801, 13.558], [2.086, 4.766, 13.686], [5.404, 4.158, 15.577], [5.313, 0.499, 10.948], [4.497, 9.323, 13.157]]}, "run_times": ["melt and quench of 2 cells with the learned potential PET-MAD, 64 runs (158 atoms): 3,214 to 6,331 s each on 4 vCPUs (AMD EPYC, Intel Xeon).", "r²SCAN relaxation, 126 runs (158 atoms): 135 to 856 s each on 16 vCPUs (AMD EPYC, Intel Xeon).", "HSE06 single point, 4 runs (158 atoms): 378 to 540 s each on 16 vCPUs (AMD EPYC)."]}